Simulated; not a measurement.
{"formula": "KAg2IrCl6", "space_group": "R-3", "property": "band gap", "method": {"name": "HSE06, without phonons or spin–orbit coupling, but for the values that name the coupling", "program": "dft", "known_error": "We have no test on such crystals, and in our tests on nine compounds of Pd, Pt or Ir without moments, none an oxide, fluoride or chloride, HSE06 missed the measured gap by 0.3 eV on average, either way."}, "notes": ["If this gap lies between the filled and the empty d levels of Ir, excitations within that shell can absorb light far below it.", "The change that spin–orbit coupling makes to the gap is from HSE06 made self-consistent with it.", "Coordinates of k are in the reciprocal axes of the conventional cell."], "values": {"band_gap_eV": 3.68, "gap_type": "direct", "valence_top_at": "zone-boundary point k = (0, 0.5, 1)", "conduction_bottom_at": "zone-boundary point k = (0, 0.5, 1)", "least_direct_gap_eV": 3.68, "band_gap_with_spin_orbit_eV": 3.62, "least_direct_gap_with_spin_orbit_eV": 3.62}, "structure": {"cell": {"a": 6.665, "c": 20.228}, "sites": [["K", "3a", 0, 0, 0], ["Ag", "6c", 0, 0, 0.1815], ["Ir", "3b", 0, 0, 0.5], ["Cl", "18f", 0.0095, 0.2924, 0.5672]], "relaxed_in": "r²SCAN+rVV10", "starting_structure": "a calculated one from the Alexandria database"}, "ground_state": {"method": "r²SCAN+rVV10", "program": "dft", "energy_above_hull_meV_per_atom": 35, "band_gap_eV": 2.45, "band_gap_with_spin_orbit_eV": 2.39, "magnetic_order": "none"}, "run_times": {"this_property": ["HSE06 single point with band energies (10 atoms, 50 k-points, bands at 2 k-points): 19 s on 16 vCPUs (AMD EPYC).", "HSE06 single point (10 atoms, 16 k-points): 8 s on 16 vCPUs (AMD EPYC).", "HSE06+SOC single point (10 atoms, 16 k-points): 26 s on 16 vCPUs (AMD EPYC).", "Together these used 14 vCPU-minutes."]}}